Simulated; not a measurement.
{"material": "amorphous Si₇₈K₂₂ oxide", "family": "silicate glasses and oxynitrides", "design": {"base": "Si", "second": "K", "second_percent": 22, "third": null, "third_percent": 0, "fourth": null, "fourth_percent": 0, "nitrogen": 0}, "nominal_atomic_percent": {"K": 8.24, "O": 62.55, "Si": 29.21}, "method": "One cell of this glass, which learned potentials quenched from the melt and DFT then relaxed. One cell's values scatter about the glass's. Springs kept the hot anions from pairing. So fast a quench leaves more disorder than a real glass has, and the composition may really crystallise or unmix. VASP then calculated the cells in r²SCAN+rVV10 at one k-point, without spin. A cell counts as relaxed if no force is over 0.15 eV/Å. A learned potential proposes how the ions follow a strain or a field, and directions in which it slides are pinned. That can leave one cell's modulus a fifth too high. The moduli are Voigt's averages, an upper bound. Neighbours are counted within 1.32 times the cation's usual distance to its three nearest anions, and their means are over the cations. The mean bond length averages each kind of bond's median. The formation energy is from the elements' crystals and molecules, whose runs had their own cutoff and k-meshes, with no correction. The electrons' responses are plain r²SCAN's. The spectrum is of independent electrons on a finer mesh, with the empty bands raised by HSE06's shift. Tauc's line is fitted where α is 30,000 to 200,000 per cm, and no gap is given where it ends well below the cells' lowest transitions. The index is at 633 nm, from ε∞ in a finite field, with that spectrum's dispersion.", "check_against_measurements": {"summary": "Against measurements on dense films and bulk glasses of oxides and oxynitrides, this method's mean error, and its root-mean-square error in a change, were: density 1% low and 5% (45 cases); Young's modulus 18% low and 21% (29 cases); index 1% high and 3% (34 cases); dielectric constant κ 3% low and 37% (76 cases); Tauc gap 13% low and 23% (31 cases, and 1 with no value). Over amorphous materials of all sorts, they were 1% high and 2% for 50 bond lengths, and 1% high and 13% for 53 coordination numbers. No formation energy or thermal conductivity was compared.", "properties": {"density": {"bar": "met", "least_change_taken_as_resolved": "12%"}, "Young's modulus": {"bar": "missed, with an error in a change of 21% (23% among films), against a bar of 11% and 64% for predicting no change", "least_change_taken_as_resolved": "26%"}, "refractive index": {"bar": "missed, with an error in a change of 4.1% among films, against a bar of 3.5% and 19% for predicting no change", "least_change_taken_as_resolved": "7%"}, "dielectric constant κ": {"bar": "missed, with an error in a change of 37% (45% among films), against a bar of 15% and 90% for predicting no change", "least_change_taken_as_resolved": "57%"}, "Tauc gap": {"bar": "missed, with an error in a change of 23%, against a bar of 9% and 39% for predicting no change", "least_change_taken_as_resolved": "26%"}, "mean bond length": {"bar": "missed, with an error in a change of 2.7% among films, against a bar of 2% and 22% for predicting no change", "least_change_taken_as_resolved": "4%"}, "mean coordination number": {"bar": "missed, with an error in a change of 13% (15% among films), against a bar of 10% and 69% for predicting no change", "least_change_taken_as_resolved": "17%"}}}, "atoms_in_the_cell": {"K": 8, "O": 62, "Si": 29}, "density_g_per_cm3": 2.231, "youngs_modulus_gpa": 51.235, "mean_coordination": 4.432, "mean_bond_length_angstrom": 1.967, "formation_energy_ev_per_atom": -2.892, "static_dielectric_constant": 4.781, "refractive_index": 1.464, "tauc_gap_ev": 6.578, "bulk_modulus_gpa": 29.263, "shear_modulus_gpa": 21.203, "electronic_dielectric_constant": 2.117, "hse06_gap_between_levels_at_gamma_ev": 5.442, "failures": [], "structure_from_the_learned_potential": {"cubic_cell_side_angstrom": 11.658, "positions_angstrom": {"K": [[6.457, 8.86, 5.388], [5.276, 8.294, 11.328], [4.747, 3.526, 2.016], [2.855, 7.61, 6.096], [10.285, 10.405, 6.107], [2.819, 10.125, 3.499], [10.055, 6.852, 1.41], [7.857, 5.339, 5.057]], "O": [[1.712, 11.573, 0.452], [8.885, 11.645, 10.694], [8.522, 8.706, 6.992], [4.724, 0.022, 8.18], [11.597, 5.332, 6.705], [4.553, 4.626, 8.171], [4.364, 10.015, 9.801], [7.527, 2.321, 11.229], [1.203, 6.613, 8.678], [1.025, 6.639, 1.858], [2.333, 3.46, 8.92], [11.389, 4.817, 2.672], [1.273, 5.739, 4.477], [9.666, 3.258, 3.98], [3.679, 2.393, 6.975], [11.125, 10.36, 11.197], [8.51, 4.96, 10.508], [9.342, 3.945, 1.322], [1.019, 9.211, 1.387], [3.289, 2.24, 4.408], [8.005, 7.223, 9.207], [5.4, 6.359, 1.708], [3.824, 0.785, 10.717], [1.863, 3.648, 2.765], [4.431, 7.823, 3.85], [7.107, 2.837, 6.557], [1.161, 1.12, 3.56], [10.391, 7.233, 8.12], [9.808, 2.972, 10.708], [3.572, 6.522, 9.769], [1.166, 9.912, 5.554], [4.781, 9.004, 7.225], [11.018, 2.171, 2.055], [0.9, 3.224, 5.187], [6.038, 3.59, 4.261], [1.664, 5.082, 10.877], [11.305, 11.202, 2.037], [1.585, 7.666, 11.101], [9.105, 3.616, 8.126], [7.896, 6.319, 2.743], [7.04, 4.469, 0.807], [7.74, 1.482, 4.372], [4.082, 4.131, 10.724], [7.487, 6.961, 0.187], [6.045, 5.832, 9.991], [2.047, 2.487, 11.406], [7.957, 1.359, 8.656], [3.105, 5.682, 2.72], [11.036, 4.896, 9.256], [9.421, 1.732, 6.328], [10.252, 0.67, 4.109], [1.391, 0.641, 9.637], [10.722, 11.44, 8.803], [5.426, 1.156, 5.381], [6.333, 0.195, 10.38], [2.485, 4.754, 6.595], [3.094, 0.036, 5.78], [0.84, 0.481, 7.08], [2.501, 10.211, 7.855], [11.321, 2.357, 8.632], [3.33, 7.951, 1.456], [9.448, 9.293, 9.493]], "Si": [[6.51, 2.353, 5.068], [0.24, 0.869, 8.527], [1.835, 10.929, 6.538], [7.726, 1.044, 10.251], [10.364, 3.601, 2.494], [4.865, 11.594, 9.805], [9.041, 8.157, 8.357], [4.128, 6.938, 2.588], [10.282, 3.463, 9.267], [3.883, 1.434, 5.695], [1.425, 5.303, 2.861], [9.274, 1.833, 4.696], [7.003, 5.961, 1.506], [10.01, 10.68, 10.046], [11.346, 0.871, 2.925], [1.785, 2.577, 3.955], [8.365, 2.36, 7.442], [1.094, 4.75, 5.734], [7.563, 6.239, 10.38], [4.623, 5.263, 9.662], [2.5, 3.743, 10.515], [1.973, 6.482, 10.087], [1.774, 7.812, 1.052], [0.447, 10.597, 0.779], [2.233, 0.93, 10.956], [8.422, 3.699, 11.617], [3.271, 3.785, 7.625], [11.415, 6.02, 8.177], [4.116, 10.087, 8.11]]}}, "structure_relaxed_by_dft": {"cubic_cell_side_angstrom": 11.641, "positions_angstrom": {"K": [[6.425, 8.881, 5.401], [5.271, 8.282, 11.306], [4.736, 3.515, 2.014], [2.847, 7.583, 6.1], [10.268, 10.387, 6.094], [2.808, 10.097, 3.492], [10.056, 6.833, 1.382], [7.828, 5.354, 5.063]], "O": [[1.708, 11.571, 0.461], [8.868, 11.612, 10.692], [8.49, 8.72, 6.986], [4.713, 0.009, 8.169], [11.575, 5.308, 6.688], [4.557, 4.595, 8.16], [4.322, 10.006, 9.811], [7.52, 2.312, 11.223], [1.198, 6.618, 8.649], [1.039, 6.627, 1.84], [2.329, 3.45, 8.914], [11.376, 4.816, 2.664], [1.276, 5.729, 4.467], [9.665, 3.261, 3.99], [3.667, 2.373, 6.962], [11.123, 10.343, 11.174], [8.502, 4.948, 10.496], [9.323, 3.937, 1.329], [1.04, 9.204, 1.385], [3.294, 2.228, 4.39], [8.006, 7.213, 9.2], [5.402, 6.35, 1.717], [3.812, 0.806, 10.699], [1.858, 3.635, 2.741], [4.415, 7.81, 3.862], [7.088, 2.826, 6.549], [1.174, 1.102, 3.538], [10.366, 7.224, 8.079], [9.8, 2.964, 10.695], [3.573, 6.512, 9.736], [1.157, 9.889, 5.538], [4.758, 8.96, 7.252], [10.999, 2.167, 2.055], [0.898, 3.207, 5.166], [6.022, 3.593, 4.253], [1.657, 5.095, 10.858], [11.27, 11.178, 2.031], [1.6, 7.679, 11.068], [9.076, 3.623, 8.12], [7.912, 6.309, 2.733], [7.028, 4.463, 0.806], [7.738, 1.49, 4.362], [4.073, 4.132, 10.719], [7.474, 6.953, 0.189], [6.041, 5.824, 9.971], [2.026, 2.497, 11.404], [7.942, 1.353, 8.651], [3.111, 5.661, 2.712], [11.018, 4.902, 9.244], [9.407, 1.728, 6.334], [10.247, 0.673, 4.117], [1.386, 0.652, 9.617], [10.698, 11.439, 8.786], [5.427, 1.144, 5.362], [6.318, 0.191, 10.37], [2.481, 4.74, 6.587], [3.098, 0.018, 5.773], [0.838, 0.488, 7.054], [2.476, 10.197, 7.853], [11.303, 2.371, 8.602], [3.342, 7.931, 1.451], [9.452, 9.273, 9.48]], "Si": [[6.501, 2.351, 5.055], [0.239, 0.88, 8.503], [1.828, 10.909, 6.524], [7.715, 1.034, 10.244], [10.351, 3.601, 2.497], [4.848, 11.578, 9.797], [9.026, 8.153, 8.34], [4.127, 6.922, 2.593], [10.265, 3.467, 9.253], [3.881, 1.419, 5.679], [1.428, 5.295, 2.848], [9.271, 1.837, 4.703], [6.999, 5.953, 1.508], [10.004, 10.665, 10.03], [11.331, 0.864, 2.922], [1.789, 2.566, 3.935], [8.346, 2.357, 7.44], [1.094, 4.733, 5.718], [7.558, 6.228, 10.365], [4.622, 5.251, 9.644], [2.487, 3.748, 10.508], [1.974, 6.488, 10.055], [1.784, 7.803, 1.04], [0.451, 10.582, 0.78], [2.219, 0.943, 10.941], [8.411, 3.688, 11.608], [3.265, 3.766, 7.614], [11.394, 6.015, 8.15], [4.089, 10.059, 8.118]]}}, "run_times": ["melt and quench on the learned potential PET-MAD-S 1.6 (with VASP's single points, to correct its pressure), 6 runs (99 atoms): 6,465 to 7,270 s each on 4 vCPUs (AMD EPYC).", "r²SCAN+rVV10 relaxation in VASP, 6 runs (99 atoms): 261 to 1,475 s each on 16 vCPUs (AMD EPYC, Intel Xeon).", "r²SCAN response to a field in VASP, 4 runs (99 atoms): 767 to 1,570 s each on 16 vCPUs (AMD EPYC, Intel Xeon).", "r²SCAN+rVV10 force constants in VASP, 4 runs (99 atoms): 610 to 938 s each on 16 vCPUs (AMD EPYC, Intel Xeon).", "r²SCAN+rVV10 elastic constants in VASP, 6 runs (99 atoms): 670 to 1,034 s each on 16 vCPUs (AMD EPYC, Intel Xeon).", "HSE06 levels in VASP, 4 runs (99 atoms): 135 to 214 s each on 16 vCPUs (AMD EPYC, Intel Xeon).", "r²SCAN optical spectrum in VASP, 4 runs (99 atoms): 458 to 959 s each on 16 vCPUs (AMD EPYC, Intel Xeon).", "r²SCAN response to a field in VASP (again, by damped steps, as the Born charges had missed their sum rule) (99 atoms): 2,000 s on 16 vCPUs (Intel Xeon)."]}